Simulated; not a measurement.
{"property": "how strain changes a hop's barrier", "host": "bcc W", "formula": "W", "defect": "Ti on a site of W paired with a vacancy of W", "symbol": "Ti_W–v_W", "method": "Plane-wave PAW DFT, in a supercell of 128 sites with 4×4×4 k-points, Methfessel–Paxton smearing of 0.2 eV and the defect's own symmetry, at 0 K and without vibrations, dispersion or spin–orbit coupling. The starts are the lowest form and the highest saddle of the lowest path for long-range travel that a search with elastic bands had found in r²SCAN, without strain and with an older build. That path keeps the vacancy within 4.5 Å of the guest. PBEsol relaxed the atoms to 0.005 eV/Å without strain, and to 0.01 at each strain of the series. The saddle, to twice those forces, came from a minimum-mode search on 2×2×2 k-points that tested its curvature and order once but not its ends, and was mostly followed by relaxations across that mode and our own Newton steps along it. r²SCAN and RPBE each moved the atoms again, without strain. Each method has its own lattice and elastic constants, and its cutoff's middle is 390 eV in PBEsol, 450 eV in r²SCAN and 390 eV in RPBE. Each relaxed cell was searched for lower electronic states of that symmetry. A strained one starts from the unstrained structure and magnetic order, so another form may come lower under strain. Dipoles come from the stress less the perfect supercell's, averaged over the defect's own symmetry.", "known_error": "This kind missed its check against measurements. The main methods missed five measured migration volumes, all small and four of them in metals, by 93% of their mean size on average, and one in its sign. PBEsol came within 15% on average of ten activation volumes of diffusion in Cu, Ag, Au and Al, but those are mostly the vacancy's formation. Five interstitials' anisotropies at rest in bcc metals came within 4% on average, though four were measured only as one range. No compound or saddle's anisotropy was checked. The k-mesh suits the barrier and the migration volume, in which its error mostly cancels, but is coarse for each state's own relaxation volume and dipole. ", "definitions": "Strain and stress are positive in tension. The conventional cell's a lies along x and its b in the plane of x and y, and tensors are listed as xx, yy, zz, yz, xz and xy. The elastic dipole is minus the formation energy's slope in the strain, with the atoms' chemical potentials fixed. The relaxation volume is that energy's slope in the pressure, where 1 Å³ is 6.24 meV/GPa. It's the crystal's change of volume at a fixed number of sites. An atom's listed neighbours are only its nearest, and may leave out bonds that are over about a tenth longer. So these volumes and the series leave out the new site that a vacancy's atom may take elsewhere, which its formation volume and enthalpy would include. The barrier is the saddle's energy over the lowest form's, which needn't lie beside it, and leaves out the defect's formation. The migration dipole is the saddle's less the mean over the lowest form's orientations, and a positive migration volume means that pressure raises the barrier. Under biaxial strain the crystal is a film on the named plane with a free face, and under uniaxial stress a bar along the named direction with free sides, both by linear elasticity. Slopes are for the printed orientation under each equivalent plane or direction. The series takes at each sign the one that lowers the energy most, as if the defect could turn, and does so for the form and the saddle separately, so it gives the easiest copy of this hop, which needn't be enough for long-range travel. The barrier's slopes hold only while a strain splits the lowest form's orientations by less than kT.", "notes": ["Another form lay within 0.15 eV of the lowest, and could fall below it under strain."], "host_crystal": {"space_group": "Im-3m", "a_b_c_Å": {"PBEsol": [3.154, 3.154, 3.154], "r²SCAN": [3.169, 3.169, 3.169], "RPBE": [3.197, 3.197, 3.197]}, "volume_per_atom_Å3": {"PBEsol": 15.69, "r²SCAN": 15.91, "RPBE": 16.34}, "bulk_modulus_GPa": {"PBEsol": 322, "r²SCAN": 319, "RPBE": 293}, "elastic_constants_in_PBEsol_GPa": {"C11": 549, "C12": 209, "C44": 149}}, "lowest_form": {"structure_in_PBEsol": {"point_group_within_0.04_Å": "mm2", "in_words": "One Ti has 8 W at 2.74 Å, and lies on a site of W, which in the perfect crystal has 8 neighbours at a mean 2.73 Å. A site of W, which in the perfect crystal has 8 neighbours at a mean 2.73 Å, is empty, with 8 W at 2.69 to 2.71 Å from its middle.", "nearest_atoms_Å": ["Ti -1.57 -1.57 0.00", "W 0.02 0.02 -1.56", "W 0.02 0.02 1.56", "W 3.14 0.01 -1.56", "W 3.13 3.13 1.56", "W 0.01 3.14 -1.56", "W 3.13 3.13 -1.56", "W 3.14 0.01 1.56", "W 0.01 3.14 1.56", "W -3.16 -3.16 -1.58", "W -3.16 -3.16 1.58", "W -3.16 0.00 -1.58", "W 0.00 -3.16 -1.58", "W 0.00 -3.16 1.58", "W -3.16 0.00 1.58"]}, "Bader_charges_and_volumes_in_PBEsol": "Ti +1.12 e and 9.8 Å³", "elastic_dipole_eV": {"PBEsol": [-12.2, -12.2, -12.2, 0.0, 0.0, 0.2], "r²SCAN": [-11.6, -11.6, -11.7, 0.0, 0.0, 0.2], "RPBE": [-10.2, -10.2, -10.4, 0.0, 0.0, 0.1]}, "relaxation_volume_Å3": {"PBEsol": -6.1, "r²SCAN": -5.9, "RPBE": -5.6}}, "saddle": {"structure_in_PBEsol": {"point_group_within_0.04_Å": "m", "in_words": "One Ti has 7 W at 2.70 to 2.79 Å, and lies on a site of W, which in the perfect crystal has 8 neighbours at a mean 2.73 Å. A site of W, which in the perfect crystal has 8 neighbours at a mean 2.73 Å, is empty, with 1 W at 1.61 Å and 7 W at 2.67 to 2.76 Å from its middle. The host's other largest moves are W by 1.13 Å.", "nearest_atoms_Å": ["Ti 0.01 -1.56 1.56", "W 0.92 0.63 -0.63", "W -1.54 0.00 -3.09", "W -1.54 3.09 0.00", "W 1.55 3.09 -3.09", "W -1.60 -0.03 0.03", "W -1.57 3.12 -3.12", "W 1.57 -0.01 3.16", "W 1.57 -3.16 0.01", "W -1.59 -3.19 0.02", "W 1.58 3.15 0.04", "W 1.56 -3.17 3.17", "W -1.59 -0.02 3.19", "W 1.58 -0.04 -3.15", "W -1.59 -3.17 3.17"]}, "Bader_charges_and_volumes_in_PBEsol": "Ti +1.13 e and 10.2 Å³", "elastic_dipole_eV": {"PBEsol": [-10.6, -9.9, -9.9, 3.0, -3.2, 3.2], "r²SCAN": [-9.8, -9.0, -9.0, 3.2, -3.1, 3.1], "RPBE": [-8.6, -7.9, -7.9, 3.0, -3.0, 3.0]}, "relaxation_volume_Å3": {"PBEsol": -5.0, "r²SCAN": -4.7, "RPBE": -4.4}}, "hop": {"largest_moves_between_its_ends": "W by (1.6, -1.5, 1.5) Å", "barrier_eV": {"PBEsol": 1.79, "r²SCAN": 1.92, "RPBE": 1.71}, "migration_dipole_eV": {"PBEsol": [1.5, 2.3, 2.3, 3.0, -3.2, 3.2], "r²SCAN": [1.8, 2.6, 2.6, 3.2, -3.1, 3.1], "RPBE": [1.7, 2.4, 2.4, 3.0, -3.0, 3.0]}, "migration_volume_Å3": {"PBEsol": 1.0, "r²SCAN": 1.2, "RPBE": 1.2}, "slopes_of_the_barrier": {"meV_per_%_of_biaxial_strain": {"(1 1 0), (1 0 -1)": {"PBEsol": 32, "r²SCAN": 25, "RPBE": 26}, "(1 -1 0), (1 0 1)": {"PBEsol": -84, "r²SCAN": -87, "RPBE": -81}, "(0 1 -1)": {"PBEsol": -74, "r²SCAN": -80, "RPBE": -76}, "(0 1 1)": {"PBEsol": 36, "r²SCAN": 33, "RPBE": 33}}, "meV_per_%_of_strain_under_uniaxial_stress": {"[1 0 0]": {"PBEsol": -3, "r²SCAN": -4, "RPBE": -4}, "[0 1 0], [0 0 1]": {"PBEsol": -12, "r²SCAN": -15, "RPBE": -13}}}, "classical_rates_with_an_assumed_prefactor_of_1e13_per_s": {"at_400_°C": {"log10_of_hops_per_s": {"PBEsol": -0.4, "r²SCAN": -1.4, "RPBE": 0.2}, "factor_at_1_GPa_of_pressure": {"PBEsol": 0.9, "r²SCAN": 0.88, "RPBE": 0.88}, "range_of_the_methods_in_decades": 1.6}}}, "agreement_of_the_methods": "Each of the defect's volumes and slopes has 3 methods. Of the 8 that aren't close to zero, they agree on every sign, and their range is a median 10% of the largest size.", "series_in_PBEsol": {"hydrostatic_pressure": {"volume_change_%": [-1.5, 0.0, 1.5], "pressure_GPa": [5.0, 0.0, -4.67], "lowest_form": {"mean_distance_from_Ti_to_its_8_nearest_W_Å": [2.723, 2.738, 2.754], "mean_distance_from_an_empty_site_of_W_to_its_neighbours_Å": [2.685, 2.702, 2.72]}, "saddle": {"mean_distance_from_Ti_to_its_7_nearest_W_Å": [2.727, 2.743, 2.758], "mean_distance_from_an_empty_site_of_W_to_its_neighbours_Å": [2.558, 2.574, 2.589]}, "barrier_eV": [1.818, 1.787, 1.756]}, "biaxial_strain_on_(1 1 0)_unless_another_is_named": {"strain_%": [-2.0, -1.0, 0.0, 1.0, 2.0], "stress_GPa": [-12.59, -5.97, 0.0, 5.35, 10.14], "volume_change_per_unit_strain": 1.17, "lowest_form": {"plane": ["(1 1 0)", "(1 1 0)", null, "(1 -1 0)", "(1 -1 0)"], "mean_distance_from_Ti_to_its_8_nearest_W_Å": [2.713, 2.726, 2.738, 2.751, 2.763], "mean_distance_from_an_empty_site_of_W_to_its_neighbours_Å": [2.676, 2.689, 2.702, 2.716, 2.73]}, "saddle": {"plane": ["(0 1 1)", "(0 1 1)", null, "(1 -1 0)", "(1 -1 0)"], "mean_distance_from_Ti_to_its_7_nearest_W_Å": [2.727, 2.734, 2.743, 2.752, 2.763], "mean_distance_from_an_empty_site_of_W_to_its_neighbours_Å": [2.546, 2.559, 2.574, 2.585, 2.596]}, "barrier_eV": [1.717, 1.754, 1.787, 1.708, 1.634]}, "uniaxial_stress_along_[1 0 0]_unless_another_is_named": {"strain_%": [-1.0, 0.0, 1.0], "stress_GPa": [-4.45, 0.0, 4.21], "volume_change_per_unit_strain": 0.45, "lowest_form": {"direction": ["[0 0 1]", null, "[1 0 0]"], "mean_distance_from_Ti_to_its_8_nearest_W_Å": [2.733, 2.738, 2.743], "mean_distance_from_an_empty_site_of_W_to_its_neighbours_Å": [2.697, 2.702, 2.708]}, "saddle": {"direction": ["[1 0 0]", null, "[0 1 0]"], "mean_distance_from_Ti_to_its_7_nearest_W_Å": [2.738, 2.743, 2.747], "mean_distance_from_an_empty_site_of_W_to_its_neighbours_Å": [2.569, 2.574, 2.578]}, "barrier_eV": [1.784, 1.787, 1.769]}}, "run_times": ["PBEsol relaxation and search for lower states of the perfect supercell, in the DFT code (128 atoms): 61 s on 32 vCPUs (AMD EPYC).", "PBEsol relaxation and search for lower states, in the DFT code (127 atoms): 742 s on 32 vCPUs (Intel Xeon).", "PBEsol relaxations and searches for lower states under strain of the perfect supercell, in the DFT code, 7 runs (128 atoms): 158 to 738 s each on 32 vCPUs (AMD EPYC, Intel Xeon).", "PBEsol relaxations and searches for lower states under strain, in the DFT code, 3 runs (127 atoms): 2,193 to 3,598 s each on 32 vCPUs (AMD EPYC 9755).", "PBEsol saddle search, in the DFT code (127 atoms): 1,407 s on 32 vCPUs (AMD EPYC 9755).", "PBEsol saddle search and search for lower states, in the DFT code (127 atoms): 1,640 s on 32 vCPUs (AMD EPYC 9755).", "PBEsol saddle searches and searches for lower states under strain, in the DFT code, 3 runs (127 atoms): 2,345 to 4,521 s each on 32 vCPUs (AMD EPYC, Intel Xeon).", "PBEsol saddle searches and searches for lower states under strain, in the DFT code, in which at least one calculation stopped for want of memory, 2 runs (127 atoms): 2,242 to 4,002 s each on 32 vCPUs (Intel Xeon).", "r²SCAN relaxation and search for lower states of the perfect supercell, in the DFT code (128 atoms): 78 s on 32 vCPUs (AMD EPYC).", "r²SCAN relaxation and search for lower states, in the DFT code (127 atoms): 973 s on 32 vCPUs (Intel Xeon).", "r²SCAN saddle search and search for lower states, in the DFT code (127 atoms): 1,911 s on 32 vCPUs (AMD EPYC).", "RPBE relaxation and search for lower states of the perfect supercell, in the DFT code (128 atoms): 65 s on 32 vCPUs (AMD EPYC).", "RPBE relaxation and search for lower states, in the DFT code (127 atoms): 926 s on 32 vCPUs (Intel Xeon).", "RPBE saddle search and search for lower states, in the DFT code (127 atoms): 960 s on 32 vCPUs (Intel Xeon)."]}